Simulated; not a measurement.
{"formula": "Sr3RhTi2O9", "space_group": "P-3m1", "property": "dielectric response", "method": {"name": "PBEsol+U (U = 3.5 eV on Rh) perturbation theory, at 0 K", "program": "dft", "known_error": "In our tests of PBEsol on magnetic insulators, nearly all with a U, the electronic permittivity was typically 17% above the measured one (17 crystals, whose mean errors ran from 5 to 40%), and the static one typically 15% off, mostly too high, and at worst by about 43% (19, many measured at room temperature), but no tested crystal had a moment on a 4d or 5d metal."}, "notes": ["HSE06, or a U, can also open a gap in a crystal that is really a metal, and an insulator's response then doesn't apply to it.", "The remaining notes are on the crystal's structure and ground state.", "Without a U, r²SCAN can turn an insulating oxide or halide with moments into a metal.", "r²SCAN can give a metal moments that are too large, or that the real one lacks, and can choose the wrong order."], "caution": "Some of these results are doubtful; see the notes after them.", "structure": {"cell": {"a": 5.525, "c": 6.774}, "sites": [["Sr", "1a", 0, 0, 0], ["Sr", "2d", "1/3", "2/3", 0.3341], ["Rh", "1b", 0, 0, 0.5], ["Ti", "2d", "1/3", "2/3", 0.8336], ["O", "3e", 0.5, 0, 0], ["O", "6i", 0.1678, 0.8322, 0.6684]], "relaxed_in": "r²SCAN", "starting_structure": "a calculated one from the Alexandria database"}, "values": {"static_permittivity": null, "electronic_permittivity": null, "ionic_permittivity": null, "refractive_index": null, "principal_refractive_indices": null, "birefringence": null, "reflectance_below_the_gap": null, "electronic_polarisability_Å3_per_formula_unit": null, "static_permittivity_tensor": null, "electronic_permittivity_tensor": null, "born_charges_e": null, "infrared_active_frequencies_cm-1": null, "permittivity_that_each_adds": null, "other_optical_frequencies_cm-1": null, "highest_polar_longitudinal_frequency_cm-1": null}, "ground_state": {"method": "r²SCAN", "program": "dft", "energy_above_hull_meV_per_atom": 0, "magnetic_order": "ferromagnetic"}, "notes_on_the_results": {"notes": ["No permittivity is given. In r²SCAN the gap is under 0.3 eV, so the crystal was relaxed again in PBEsol+U, with a U of 3.5 eV on Rh. These results are for that crystal, and the structure that is given is the one from which it began. The new cell is 1.2% smaller. In PBEsol+U the crystal has no gap, so it screens a steady field completely.", "The crystal has no gap in r²SCAN, and a separate run found one of 0.47 eV in HSE06. That gap is from a start with the d or f orbitals filled another way, which ends 14 meV per atom below the usual start, with no atom moved. A run from such a start needn't keep the magnetic order.", "The remaining notes are on the crystal's structure and ground state.", "The Rh ions lie on a symmetry axis and, by a rough count from the net moment, may have their d level partly filled. Uniform strains that split it led to no clearly lower state, but no run started from a Jahn–Teller distortion that alternates from ion to ion. So r²SCAN could have missed a gap that needs such a distortion, or an order of the orbitals or charges.", "The ground state's Fermi level lies about 0.2 eV below a gap of about 1.8 eV, with 1 hole between them for every 15 atoms.", "The ground state leaves out spin–orbit coupling, which is strong on Rh, and can change or remove the moments, and with them the order and any gap."]}, "run_times": {"this_property": ["r²SCAN+U single point (15 atoms, 4×4×4 k-mesh, spin-polarised): 19 s on 4 vCPUs (Intel Xeon).", "r²SCAN+U single point (15 atoms, 486 k-points, spin-polarised): 21 s on 16 vCPUs (Intel Xeon).", "r²SCAN+U relaxation (15 atoms, 288 k-points, spin-polarised, 5 steps): 25 s on 16 vCPUs (Intel Xeon).", "PBEsol+U single point, 8 runs (15 atoms, spin-polarised): from 3 s (36 k-points, light settings) to 26 s (4×4×4 k-mesh) on 4 vCPUs, summing to 1.9 min.", "PBEsol+U single point (15 atoms, 486 k-points, spin-polarised): 13 s on 16 vCPUs (Intel Xeon).", "PBEsol+U search for the lowest filling of the orbitals, 2 runs (15 atoms, 18 k-points, spin-polarised, light settings): 10 to 95 s each on 4 vCPUs (Intel Xeon).", "PBEsol+U relaxation (15 atoms, 288 k-points, spin-polarised, 6 steps): 25 s on 16 vCPUs (Intel Xeon).", "PBEsol+U single point with band energies, 2 runs (15 atoms, 486 k-points, spin-polarised): 11 s (bands at 26 k-points) and 28 s (bands at 131 k-points) on 16 vCPUs (Intel Xeon).", "Together these used 49 vCPU-minutes."]}}